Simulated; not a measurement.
{"material": "Ir(001) on HfSi₂(111) (C49 structure)", "family": "metal films on ceramics with which they would react", "design": {"metal": "Ir(001)", "substrate": "HfSi2(111)"}, "interface": "Ir(001) on HfSi₂(111) (C49 structure)", "metal_structure": "fcc", "model": "A clean film on a clean face, at 0 K. It is strained to a common cell with at least six of its atoms to a layer, and never to a smaller one or a multiple of that, even where the two lattices match, so it usually meets the face at many different sites. The work of adhesion is the work to part them, or twice the metal's surface energy if that is less. The contact angle follows from it by the Young–Dupré equation.", "method": "r²SCAN+rVV10 with PAW at 450 eV, in the DFT code. The learned potential PET-MAD searched for the face's reconstruction and the film's placing, and DFT relaxed the lowest that it found, with the ceramic's lower half held and the film's outer layers rigid. There is no dipole correction. Each material's crystal and surface energy, and an insulator's band edges, were calculated once beforehand, and aren't among this design's timed runs.", "check_against_measurements": {"summary": "This method failed its check. On 45 pairs that would react, changes in the work of adhesion were 1.3 J/m² from those of liquid drops, mostly read at second hand, where 0.45 was allowed and predicting none gives 0.94. Under half of the large changes had the right sign. The drops' works were divided by 0.78, for temperature. A real drop lies on the products of its reaction, while this film lies on the unreacted crystal. The angle was not scored, and the height and any barrier are unchecked.", "properties": {}}, "work_of_adhesion_J_per_m2": 5.16, "work_to_part_J_per_m2": 5.16, "work_to_part_before_sides_relax_J_per_m2": 6.85, "work_to_part_by_PET_MAD_J_per_m2": 4.37, "given_back_as_sides_relax_J_per_m2": {"film": 0.96, "ceramic": 0.73}, "contact_angle_degrees": 63, "metal_surface_energy_J_per_m2": 3.55, "ceramic_surface_energy_mean_of_both_faces_J_per_m2": 1.94, "first_layer_above_highest_ceramic_atom_angstrom": 1.22, "first_layer_to_nearest_ceramic_atom": {"Ir–Si": {"least_angstrom": 2.24, "mean_angstrom": 2.35, "film_atoms": 16, "film_atoms_near_the_least": 16, "near_means_within_angstrom": 0.35}, "Ir–Hf": {"least_angstrom": 2.7, "mean_angstrom": 3.12, "film_atoms": 16, "film_atoms_near_the_least": 7, "near_means_within_angstrom": 0.35}}, "in_the_top_angstrom_of_a_cell_of_the_bare_face": "3 Si and 1 Hf", "area_angstrom2": 114.0, "film_principal_strains": [0.0079, -0.0381], "angle_as_laid_between_film_shortest_in_plane_bond_and_face_shortest_repeat_degrees": 43.6, "k_mesh": [3, 2, 1], "crystals": ["HfSi₂ is indexed in Cmcm, with a = 3.652 Å, b = 14.527 Å, c = 3.636 Å, as DFT relaxed it. It started from the Crystallography Open Database's entry 1538646, which PET-MAD relaxed first."], "structure_relaxed_by_PET_MAD": {"cell_angstrom": [[-6.599, 5.075, 0.0], [-9.27, -10.151, 0.0], [0.0, 0.0, 27.937]], "elements": ["Si", "Si", "Si", "Hf", "Hf", "Hf", "Hf", "Hf", "Hf", "Si", "Si", "Si", "Si", "Si", "Si", "Si", "Si", "Si", "Si", "Si", "Si", "Hf", "Hf", "Hf", "Hf", "Hf", "Hf", "Si", "Si", "Si", "Si", "Si", "Si", "Si", "Si", "Si", "Si", "Si", "Si", "Hf", "Hf", "Hf", "Hf", "Hf", "Hf", "Si", "Si", "Si", "Si", "Si", "Si", "Si", "Si", "Si", "Si", "Si", "Si", "Hf", "Hf", "Hf", "Hf", "Hf", "Hf", "Si", "Si", "Si", "Si", "Si", "Si", "Si", "Si", "Si", "Ir", "Ir", "Ir", "Ir", "Ir", "Ir", "Ir", "Ir", "Ir", "Ir", "Ir", "Ir", "Ir", "Ir", "Ir", "Ir", "Ir", "Ir", "Ir", "Ir", "Ir", "Ir", "Ir", "Ir", "Ir", "Ir", "Ir", "Ir", "Ir", "Ir", "Ir", "Ir", "Ir", "Ir", "Ir", "Ir", "Ir", "Ir", "Ir", "Ir", "Ir", "Ir", "Ir", "Ir", "Ir", "Ir", "Ir", "Ir", "Ir", "Ir", "Ir", "Ir", "Ir", "Ir", "Ir", "Ir", "Ir", "Ir", "Ir", "Ir", "Ir", "Ir", "Ir", "Ir"], "positions_angstrom": [[-7.646, -0.594, 5.5], [-8.536, -5.669, 5.5], [-6.756, 4.482, 5.5], [-8.872, -3.026, 5.962], [-9.763, -8.102, 5.962], [-7.982, 2.049, 5.962], [-13.559, -4.864, 6.672], [-5.179, 0.211, 6.672], [-6.069, -4.864, 6.672], [-7.152, -7.3, 6.435], [-5.372, 2.851, 6.435], [-6.262, -2.225, 6.435], [-10.558, -1.404, 7.382], [-11.448, -6.479, 7.382], [-3.069, -1.404, 7.382], [-11.028, -3.947, 7.366], [-2.649, 1.128, 7.366], [-10.138, 1.128, 7.366], [-8.587, -8.275, 8.247], [-6.807, 1.876, 8.247], [-7.697, -3.2, 8.247], [-8.045, -0.548, 8.323], [-8.935, -5.623, 8.323], [-0.556, -0.548, 8.323], [-12.621, -2.331, 9.064], [-4.242, 2.744, 9.064], [-5.132, -2.331, 9.064], [-13.731, -4.766, 9.253], [-5.352, 0.31, 9.253], [-6.242, -4.766, 9.253], [-10.563, -4.007, 9.964], [-2.183, 1.068, 9.964], [-9.672, 1.068, 9.964], [-10.125, -1.468, 9.966], [-11.015, -6.544, 9.966], [-2.636, -1.468, 9.966], [-7.855, -5.765, 10.754], [-5.993, 4.316, 10.658], [-6.919, -0.727, 10.783], [-8.067, -3.124, 10.945], [-8.963, -8.212, 10.913], [-7.178, 1.906, 10.897], [-12.617, -4.936, 11.698], [-4.207, 0.109, 11.614], [-5.106, -4.947, 11.731], [-13.077, -2.279, 11.805], [-4.49, 2.74, 11.72], [-5.369, -2.25, 11.781], [-9.678, -1.542, 12.568], [-10.55, -6.611, 12.565], [-2.175, -1.585, 12.41], [-10.173, -4.035, 12.568], [-1.691, 0.918, 12.388], [-9.193, 0.977, 12.612], [-7.749, -8.5, 13.595], [-5.92, 1.671, 13.343], [-6.758, -3.315, 13.334], [-8.079, -5.618, 13.457], [-6.168, 4.3, 13.2], [-7.177, -0.703, 13.508], [-11.887, -2.317, 14.102], [-12.564, -7.906, 14.084], [-4.186, -2.32, 14.216], [-13.758, -5.979, 15.25], [-5.072, 0.22, 15.054], [-5.325, -4.772, 14.606], [-11.395, -4.597, 15.192], [-1.098, 0.69, 14.717], [-8.746, 0.817, 15.134], [-9.349, -2.886, 14.994], [-10.081, -6.875, 15.002], [-1.499, -1.64, 14.706], [-13.329, -4.235, 16.707], [-11.135, -2.701, 16.708], [-8.941, -1.172, 16.561], [-6.85, 0.486, 16.61], [-4.654, 2.087, 16.616], [-11.784, -6.454, 16.583], [-9.29, -4.957, 16.288], [-7.163, -3.278, 15.596], [-5.283, -1.675, 16.672], [-3.021, -0.11, 16.037], [-10.271, -8.586, 16.798], [-7.93, -7.303, 15.666], [-6.182, -5.627, 16.646], [-10.639, 1.029, 16.48], [-8.458, 2.623, 16.769], [-15.681, -5.858, 16.434], [-15.159, -3.928, 18.639], [-13.032, -2.335, 18.601], [-10.855, -0.763, 18.552], [-8.728, 0.793, 18.624], [-6.552, 2.396, 18.548], [-13.691, -6.152, 18.586], [-11.513, -4.568, 18.613], [-9.33, -3.008, 18.59], [-7.21, -1.405, 18.549], [-5.034, 0.185, 18.584], [-12.194, -8.382, 18.592], [-10.01, -6.74, 18.616], [-7.895, -5.201, 18.647], [-5.781, -3.626, 18.516], [-3.615, -2.038, 18.623], [-1.471, -0.447, 18.588], [-13.34, -4.254, 20.52], [-11.19, -2.668, 20.52], [-9.04, -1.082, 20.52], [-6.889, 0.504, 20.52], [-4.738, 2.091, 20.52], [-11.858, -6.474, 20.52], [-9.707, -4.888, 20.52], [-7.557, -3.302, 20.52], [-5.406, -1.716, 20.52], [-3.256, -0.13, 20.52], [-10.375, -8.695, 20.52], [-8.224, -7.109, 20.52], [-6.074, -5.523, 20.52], [-10.522, 1.139, 20.52], [-8.372, 2.725, 20.52], [-15.491, -5.84, 20.52], [-15.157, -3.936, 22.437], [-13.007, -2.35, 22.437], [-10.856, -0.764, 22.437], [-8.706, 0.822, 22.437], [-6.555, 2.408, 22.437], [-13.674, -6.157, 22.437], [-11.524, -4.571, 22.437], [-9.373, -2.985, 22.437], [-7.223, -1.399, 22.437], [-5.072, 0.187, 22.437], [-12.191, -8.378, 22.437], [-10.041, -6.791, 22.437], [-7.89, -5.205, 22.437], [-5.74, -3.619, 22.437], [-3.589, -2.033, 22.437], [-1.439, -0.447, 22.437]]}, "structure_relaxed_by_DFT": {"cell_angstrom": [[-6.599, 5.075, 0.0], [-9.27, -10.151, 0.0], [0.0, 0.0, 27.937]], "elements": ["Si", "Si", "Si", "Hf", "Hf", "Hf", "Hf", "Hf", "Hf", "Si", "Si", "Si", "Si", "Si", "Si", "Si", "Si", "Si", "Si", "Si", "Si", "Hf", "Hf", "Hf", "Hf", "Hf", "Hf", "Si", "Si", "Si", "Si", "Si", "Si", "Si", "Si", "Si", "Si", "Si", "Si", "Hf", "Hf", "Hf", "Hf", "Hf", "Hf", "Si", "Si", "Si", "Si", "Si", "Si", "Si", "Si", "Si", "Si", "Si", "Si", "Hf", "Hf", "Hf", "Hf", "Hf", "Hf", "Si", "Si", "Si", "Si", "Si", "Si", "Si", "Si", "Si", "Ir", "Ir", "Ir", "Ir", "Ir", "Ir", "Ir", "Ir", "Ir", "Ir", "Ir", "Ir", "Ir", "Ir", "Ir", "Ir", "Ir", "Ir", "Ir", "Ir", "Ir", "Ir", "Ir", "Ir", "Ir", "Ir", "Ir", "Ir", "Ir", "Ir", "Ir", "Ir", "Ir", "Ir", "Ir", "Ir", "Ir", "Ir", "Ir", "Ir", "Ir", "Ir", "Ir", "Ir", "Ir", "Ir", "Ir", "Ir", "Ir", "Ir", "Ir", "Ir", "Ir", "Ir", "Ir", "Ir", "Ir", "Ir", "Ir", "Ir", "Ir", "Ir", "Ir", "Ir"], "positions_angstrom": [[-7.646, -0.594, 5.5], [-8.536, -5.669, 5.5], [-6.756, 4.482, 5.5], [-8.872, -3.026, 5.962], [-9.763, -8.102, 5.962], [-7.982, 2.049, 5.962], [-13.559, -4.864, 6.672], [-5.179, 0.211, 6.672], [-6.069, -4.864, 6.672], [-7.152, -7.3, 6.435], [-5.372, 2.851, 6.435], [-6.262, -2.225, 6.435], [-10.558, -1.404, 7.382], [-11.448, -6.479, 7.382], [-3.069, -1.404, 7.382], [-11.028, -3.947, 7.366], [-2.649, 1.128, 7.366], [-10.138, 1.128, 7.366], [-8.587, -8.275, 8.247], [-6.807, 1.876, 8.247], [-7.697, -3.2, 8.247], [-8.045, -0.548, 8.323], [-8.935, -5.623, 8.323], [-0.556, -0.548, 8.323], [-12.621, -2.331, 9.064], [-4.242, 2.744, 9.064], [-5.132, -2.331, 9.064], [-13.731, -4.766, 9.253], [-5.352, 0.31, 9.253], [-6.242, -4.766, 9.253], [-10.563, -4.007, 9.964], [-2.183, 1.068, 9.964], [-9.672, 1.068, 9.964], [-10.125, -1.468, 9.966], [-11.015, -6.544, 9.966], [-2.636, -1.468, 9.966], [-7.851, -5.747, 10.769], [-5.976, 4.334, 10.658], [-6.91, -0.716, 10.786], [-8.063, -3.121, 10.948], [-8.957, -8.208, 10.901], [-7.158, 1.916, 10.881], [-12.615, -4.926, 11.728], [-4.219, 0.107, 11.624], [-5.126, -4.924, 11.763], [-13.096, -2.268, 11.835], [-4.504, 2.75, 11.726], [-5.395, -2.245, 11.794], [-9.687, -1.519, 12.544], [-10.544, -6.598, 12.567], [-2.16, -1.56, 12.392], [-10.153, -4.012, 12.575], [-1.68, 0.928, 12.365], [-9.186, 0.973, 12.58], [-7.712, -8.499, 13.639], [-5.967, 1.711, 13.339], [-6.797, -3.275, 13.38], [-8.09, -5.614, 13.521], [-6.168, 4.326, 13.189], [-7.178, -0.703, 13.529], [-11.899, -2.266, 14.111], [-12.551, -7.932, 14.106], [-4.109, -2.318, 14.196], [-13.771, -5.984, 15.208], [-5.079, 0.203, 15.006], [-5.354, -4.714, 14.594], [-11.484, -4.616, 15.14], [-1.142, 0.624, 14.694], [-8.763, 0.782, 15.111], [-9.389, -2.948, 14.936], [-10.09, -6.893, 14.984], [-1.412, -1.718, 14.676], [-13.346, -4.28, 16.704], [-11.149, -2.741, 16.658], [-8.949, -1.213, 16.512], [-6.86, 0.45, 16.562], [-4.673, 2.048, 16.594], [-11.817, -6.493, 16.536], [-9.41, -4.982, 16.321], [-7.253, -3.364, 15.647], [-5.322, -1.725, 16.608], [-3.051, -0.154, 16.013], [-10.292, -8.628, 16.746], [-7.956, -7.31, 15.724], [-6.124, -5.664, 16.601], [-10.622, 1.044, 16.467], [-8.452, 2.606, 16.737], [-15.65, -5.89, 16.447], [-15.175, -3.97, 18.594], [-13.056, -2.368, 18.529], [-10.867, -0.82, 18.511], [-8.731, 0.742, 18.555], [-6.563, 2.356, 18.516], [-13.702, -6.202, 18.55], [-11.509, -4.6, 18.562], [-9.329, -3.046, 18.54], [-7.22, -1.443, 18.514], [-5.048, 0.136, 18.522], [-12.193, -8.412, 18.562], [-10.011, -6.781, 18.558], [-7.901, -5.242, 18.57], [-5.799, -3.666, 18.467], [-3.634, -2.087, 18.573], [-1.483, -0.483, 18.545], [-13.35, -4.296, 20.466], [-11.2, -2.71, 20.466], [-9.049, -1.124, 20.466], [-6.898, 0.462, 20.466], [-4.748, 2.048, 20.466], [-11.867, -6.516, 20.466], [-9.717, -4.93, 20.466], [-7.566, -3.344, 20.466], [-5.416, -1.758, 20.466], [-3.265, -0.172, 20.466], [-10.384, -8.737, 20.466], [-8.234, -7.151, 20.466], [-6.083, -5.565, 20.466], [-10.532, 1.097, 20.466], [-8.381, 2.683, 20.466], [-15.501, -5.882, 20.466], [-15.167, -3.979, 22.383], [-13.016, -2.393, 22.383], [-10.866, -0.807, 22.383], [-8.715, 0.78, 22.383], [-6.565, 2.366, 22.383], [-13.684, -6.199, 22.383], [-11.533, -4.613, 22.383], [-9.383, -3.027, 22.383], [-7.232, -1.441, 22.383], [-5.082, 0.145, 22.383], [-12.201, -8.42, 22.383], [-10.05, -6.834, 22.383], [-7.9, -5.248, 22.383], [-5.749, -3.662, 22.383], [-3.599, -2.076, 22.383], [-1.448, -0.489, 22.383]]}, "notes_on_the_results": {"warnings": ["The ceramic's top, from which the height is taken, is at its highest Si, and 0.33 Å above the bare face's. Of the atoms in its outer 1 Å, 5 of 9 Si have risen by 0.11 to 0.69 Å and 2 of 9 Si have sunk by 0.17 to 0.20 Å. The rest have kept their heights within 0.1 Å.", "The ceramic itself would cleave for less than the work of adhesion, at 3.88 J/m².", "By PET-MAD's energies of known phases, these two would react, by 0.57 eV an atom. This is their contact before any new phase has grown."]}, "run_times": ["search of a film's placings with PET-MAD (136 atoms): 147 s on 16 vCPUs (Intel Xeon).", "r²SCAN+rVV10 relaxation of a slab, 6 runs (64 to 136 atoms): 48 to 999 s each on 16 vCPUs (AMD EPYC, Intel Xeon)."]}